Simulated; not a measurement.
{"material": "BaCu8As4", "space_group": "I4/m (87)", "method": "Plane-wave PAW DFT in our DFT code, on a perfect, fully ordered crystal, which may really be disordered, or stable only at another pressure or temperature. The main method, r²SCAN, relaxed it at 0 K within its space group, and searched its primitive cell for a lower electronic or magnetic state. Its Fermi surface is in r²SCAN, PBEsol, LAK (the meta-GGA of Lebeda, Aschebrock and Kümmel), HSE06 and r²SCAN with spin–orbit coupling, all from that structure and any moments, with no further search. Spin–orbit coupling is left out unless it's named. The interpolated bands were cut into sheets at a row of energies, for a thermal mean at 295 K, and Chambers's formula was summed over the electrons' semiclassical orbits on them, without magnetic breakdown. Except in any section on phonons, the scattering isn't calculated. Every state is assumed to have either the same mean free path λ or the same relaxation time, whose size then cancels from the weak-field Hall coefficient. In LAK and r²SCAN with spin–orbit coupling the sheets are the program's coarser ones, since the run with the usual ones failed. The Hall tensors for assumed scattering in LAK and r²SCAN with spin–orbit coupling, at 295 K, and any bands' parts of them, come instead from further runs, in which our own code summed the weak-field limit of Chambers's formula over the sheets' triangles, with no orbits. Those sheets were cut at the usual accuracy.", "definitions": "The Hall tensor R is that of E = (R B) × J, and is negative for electrons. Its mean is a third of its trace. The Hall density is 1/|eR|, from that mean, and counts the carriers only for a single round pocket. ρλ is the resistivity times an equal path, and its mean is that of the mean conductivity. The Hall mobility is the size of the mean R over the mean resistivity, so in an anisotropic metal it mixes directions. It's left out where the anisotropy is extreme, or puts it above the mobility for every choice of axes. The ballistic conductance is per area of the named plane. x lies along a, y in the plane of a and b, and z at right angles to both.", "tests": "Our tests, as shares of a Hall tensor's largest component (or of 0.5e-10 m³/C, if that is more), for assumed scattering: in the main method, finer meshes and sheets moved about 4,000 metals' tensors at 0 K by a median 0.3%, about one in 100 by over 10%, and the worst by 56%. Our own sum over the triangles stands in for the orbits where the usual sheets failed, where ρλ differs over tenfold between directions, or where the tensors at 0 and 295 K lie very far apart. In PBEsol, VASP with BoltzTraP2 repeated 131 cells of up to 8 atoms within a median 2.5% for equal paths and 5% for equal times, though a tenth were over about 20% off, and the worst 73%. The finer settings moved the mean transverse magnetoresistance at 100 T nm by a median 0.3% of itself and up to 20%, where it's over 0.001%. HSE06's k-mesh is twice as coarse as the others', and neither it nor the phonons' meshes were tested.", "lab_check": "Our Hall coefficients missed their lab check, which was fixed beforehand for equal paths. In 15 nonmagnetic compounds at room temperature, two of them silicides and none an aluminide, the main method's differed from the measured ones by a median 59%, with one sign wrong, and 5 of 14 elements' signs were wrong too. For equal times the compounds' differed by 57%, with no sign wrong. With the phonons' own scattering they differed by 39%, with no sign wrong, in the 14 that gave a value. Most of the measurements are of films or were read off figures, and three doubtful ones were left out. Other studies of three of our worst misses, which we looked for only afterwards, differ from those used by up to tenfold and lie nearer to ours, so these figures may overstate our errors up to twofold.", "doubts": ["Some of these results are doubtful; see the notes after them."], "with_the_phonons'_scattering": "Its phonons weren't calculated, so its stability is unchecked too.", "Hall_coefficient_at_295_K_for_assumed_scattering_1e-10_m3_C": {"r²SCAN": {"equal_mean_free_paths": {"field along a": 4.74, "field along c": 2.12, "mean": 3.86}, "equal_relaxation_times": {"field along a": 4.84, "field along c": 10.9, "mean": 6.85}}, "PBEsol": {"equal_mean_free_paths": {"field along a": 4.97, "field along c": 2.17, "mean": 4.04}, "equal_relaxation_times": {"field along a": 4.91, "field along c": 8.15, "mean": 5.99}}, "LAK": {"equal_mean_free_paths": {"field along a": 4.81, "field along c": 1.47, "mean": 3.7}, "equal_relaxation_times": {"field along a": 4.8, "field along c": 10.7, "mean": 6.78}}, "HSE06": {"equal_mean_free_paths": {"field along a": 4.76, "field along c": 3.46, "mean": 4.33}, "equal_relaxation_times": {"field along a": 4.51, "field along c": 11.9, "mean": 6.98}}, "r²SCAN with spin–orbit coupling": {"equal_mean_free_paths": {"field along a": 4.3, "field along c": 3.43, "mean": 4.01}, "equal_relaxation_times": {"field along a": 4.63, "field along c": 12.0, "mean": 7.09}}}, "its_mean_for_equal_paths": {"sign": "All 5 methods with a value have it positive, though they share that assumption.", "range_across_methods_1e-10_m3_C": 0.63, "as_percent_of_their_mean_size": 16.0}, "from_that_mean": {"r²SCAN": {"sign": "as of holes", "Hall_density_1e22_per_cm3": 1.62, "Hall_density_per_atom": 0.266, "Hall_mobility_for_each_nm_of_path_cm2_V_s": 1.7}, "PBEsol": {"sign": "as of holes", "Hall_density_1e22_per_cm3": 1.55, "Hall_density_per_atom": 0.255, "Hall_mobility_for_each_nm_of_path_cm2_V_s": 1.83}, "LAK": {"sign": "as of holes", "Hall_density_1e22_per_cm3": 1.69, "Hall_density_per_atom": 0.278, "Hall_mobility_for_each_nm_of_path_cm2_V_s": 1.63}, "HSE06": {"sign": "as of holes", "Hall_density_1e22_per_cm3": 1.44, "Hall_density_per_atom": 0.237, "Hall_mobility_for_each_nm_of_path_cm2_V_s": 1.84}, "r²SCAN with spin–orbit coupling": {"sign": "as of holes", "Hall_density_1e22_per_cm3": 1.55, "Hall_density_per_atom": 0.256, "Hall_mobility_for_each_nm_of_path_cm2_V_s": 1.75}}, "by_band_in_r²SCAN_for_equal_paths": {"about": "The bands near the Fermi level, upwards in energy, but for those with next to no part. Two that a screw axis sticks together on a face of the zone count as one.", "bands": [{"percent_of_the_conductivity": 11.1, "part_of_the_mean_Hall_coefficient_1e-10_m3_C": 2.37}, {"percent_of_the_conductivity": 31.3, "part_of_the_mean_Hall_coefficient_1e-10_m3_C": -1.04}, {"percent_of_the_conductivity": 30.1, "part_of_the_mean_Hall_coefficient_1e-10_m3_C": 2.04}, {"percent_of_the_conductivity": 27.5, "part_of_the_mean_Hall_coefficient_1e-10_m3_C": 0.497}]}, "magnetoresistance": {"about": "The rise of the resistivity in a field, in % and to no finer than 0.001, for equal paths. It depends only on the field times the path. A mean is over fields and currents along x, y and z. These values have no lab check.", "transverse_mean": {"r²SCAN": {"100 T nm": 2.4, "1000 T nm": 53.0}, "PBEsol": {"100 T nm": 2.0, "1000 T nm": 51.0}, "LAK": {"100 T nm": 2.5, "1000 T nm": 56.0}, "HSE06": {"100 T nm": 2.6, "1000 T nm": 55.0}, "r²SCAN with spin–orbit coupling": {"100 T nm": 2.2, "1000 T nm": 53.0}}, "longitudinal_mean": {"r²SCAN": {"100 T nm": 1.3, "1000 T nm": 23.0}, "PBEsol": {"100 T nm": 1.1, "1000 T nm": 21.0}, "LAK": {"100 T nm": 1.4, "1000 T nm": 24.0}, "HSE06": {"100 T nm": 1.4, "1000 T nm": 26.0}, "r²SCAN with spin–orbit coupling": {"100 T nm": 1.1, "1000 T nm": 22.0}}, "in_r²SCAN_at_100_T_nm": {"field along x": {"current along x": 1.9, "current along y": 4.3, "current along z": 0.76}, "field along y": {"current along x": 4.3, "current along y": 1.9, "current along z": 0.76}, "field along z": {"current along x": 2.2, "current along y": 2.2, "current along z": 0.19}}}, "Fermi_surface": {"r²SCAN": {"rho_lambda_1e-16_ohm_m2": {"along a": 37.9, "along c": 12.6, "mean": 22.8}, "mean_speed_1e5_m_s": 5.01, "ballistic_conductance_1e15_S_m2": {"(001)": 0.468, "(100)": 0.234, "(110)": 0.239, "(101)": 0.453, "(111)": 0.438}}, "PBEsol": {"rho_lambda_1e-16_ohm_m2": {"along a": 34.8, "along c": 12.7, "mean": 22.1}, "mean_speed_1e5_m_s": 4.87, "ballistic_conductance_1e15_S_m2": {"(001)": 0.473, "(100)": 0.251, "(110)": 0.256, "(101)": 0.458, "(111)": 0.442}}, "LAK": {"rho_lambda_1e-16_ohm_m2": {"along a": 37.7, "along c": 12.6, "mean": 22.7}, "mean_speed_1e5_m_s": 4.97, "ballistic_conductance_1e15_S_m2": {"(001)": 0.467, "(100)": 0.234, "(110)": 0.239, "(101)": 0.453, "(111)": 0.439}}, "HSE06": {"rho_lambda_1e-16_ohm_m2": {"along a": 40.8, "along c": 12.7, "mean": 23.5}, "mean_speed_1e5_m_s": 6.29, "ballistic_conductance_1e15_S_m2": {"(001)": 0.464, "(100)": 0.22, "(110)": 0.226, "(101)": 0.447, "(111)": 0.432}}, "r²SCAN with spin–orbit coupling": {"rho_lambda_1e-16_ohm_m2": {"along a": 38.9, "along c": 12.6, "mean": 23.0}, "mean_speed_1e5_m_s": 4.95, "ballistic_conductance_1e15_S_m2": {"(001)": 0.466, "(100)": 0.229, "(110)": 0.235, "(101)": 0.451, "(111)": 0.436}}}, "at_0_K": {"Hall_coefficient_1e-10_m3_C": {"r²SCAN": {"equal_mean_free_paths": {"field along a": 5.05, "field along c": -1.77, "mean": 2.77}, "equal_relaxation_times": {"field along a": 5.12, "field along c": 10.9, "mean": 7.05}}}, "largest_change_of_a_component_with_finer_meshes_and_sheets_in_r²SCAN": {"equal_mean_free_paths": {"1e-10_m3_C": 0.026, "percent_of_the_largest_component": 0.5}, "equal_relaxation_times": {"1e-10_m3_C": 0.027, "percent_of_the_largest_component": 0.2}}}, "copper_calculated_likewise": {"Hall_coefficient_at_295_K_1e-10_m3_C": {"with_the_phonons'_scattering": {"r²SCAN": -0.399, "PBEsol": -0.389, "RPBE": -0.477}, "equal_mean_free_paths": {"r²SCAN": -0.357, "PBEsol": -0.358, "LAK": -0.35, "HSE06": -0.375}, "equal_relaxation_times": {"r²SCAN": -0.452, "PBEsol": -0.453, "LAK": -0.444, "HSE06": -0.472}}, "transverse_magnetoresistance_at_100_T_nm_percent": {"r²SCAN": 0.027, "PBEsol": 0.027, "LAK": 0.027, "HSE06": 0.028}}, "structure_in_r²SCAN": {"conventional_cell": {"lengths_A": [10.4377, 10.4377, 3.928], "angles_deg": [90.0, 90.0, 90.0]}, "primitive_vectors_A": [[-5.2188, 5.2188, 1.964], [5.2188, -5.2188, 1.964], [5.2188, 5.2188, -1.964]], "fractional_sites": [["Ba", 0.0, 0.0, 0.0], ["Cu", 0.3745, 0.016, 0.3905], ["Cu", 0.6255, 0.984, 0.6095], ["Cu", 0.016, 0.6255, 0.6414], ["Cu", 0.984, 0.3745, 0.3586], ["Cu", 0.6696, 0.2154, 0.885], ["Cu", 0.3304, 0.7846, 0.115], ["Cu", 0.2154, 0.3304, 0.5458], ["Cu", 0.7846, 0.6696, 0.4542], ["As", 0.4272, 0.2411, 0.6683], ["As", 0.5728, 0.7589, 0.3317], ["As", 0.2411, 0.5728, 0.8139], ["As", 0.7589, 0.4272, 0.1861]]}, "notes_on_the_results": {"doubts": ["In HSE06 the program warned of a possible lower state, with a gap or unpaired spins, though true metals can get that warning too. None was searched for.", "In r²SCAN its ρλ differs 3-fold between directions, so a polycrystal's Hall coefficient can lie far from this mean."]}, "run_times": ["relaxation of the crystal in our DFT code, with no result as it ran out of memory: 504 s on 32 vCPUs (AMD EPYC).", "r²SCAN relaxation of the crystal, with a search for lower electronic states, in our DFT code (13 atoms): 127 s on one H100.", "r²SCAN Fermi sheets at 295 K, with their orbits in a magnetic field, in our DFT code (13 atoms): 346 s on 16 vCPUs (AMD EPYC).", "r²SCAN Fermi sheets at 0 K, with their orbits in a magnetic field, in our DFT code, 2 runs (13 atoms): 76 to 294 s each on 16 vCPUs (AMD EPYC, AMD EPYC 9755).", "PBEsol Fermi sheets at 295 K, with their orbits in a magnetic field, in our DFT code (13 atoms): 403 s on 16 vCPUs (Intel Xeon).", "LAK Fermi sheets at 295 K, with their orbits in a magnetic field, in our DFT code, in which at least one calculation stopped for want of memory: 257 s on 16 vCPUs (AMD EPYC).", "LAK Fermi sheets at 295 K, with their orbits in a magnetic field, in our DFT code (13 atoms): 266 s on 16 vCPUs (Intel Xeon).", "HSE06 Fermi sheets at 295 K, with their orbits in a magnetic field, in our DFT code (13 atoms): 1,101 s on 16 vCPUs (AMD EPYC).", "r²SCAN with spin–orbit coupling Fermi sheets at 295 K, with their orbits in a magnetic field, in our DFT code, in which at least one calculation stopped for want of memory, 2 runs: 285 to 447 s each on 16 vCPUs (Intel Xeon).", "r²SCAN with spin–orbit coupling Fermi sheets at 295 K, with their orbits in a magnetic field, in our DFT code (13 atoms): 264 s on 32 vCPUs (Intel Xeon).", "LAK Fermi sheets at 295 K, for the sum over their triangles, in our DFT code (13 atoms): 899 s on 16 vCPUs (Intel Xeon).", "r²SCAN with spin–orbit coupling Fermi sheets at 295 K, for the sum over their triangles, in our DFT code, in which at least one calculation stopped for want of memory: 166 s on 16 vCPUs (AMD EPYC).", "r²SCAN with spin–orbit coupling Fermi sheets at 295 K, for the sum over their triangles, in our DFT code, in which at least one calculation stopped for want of memory (13 atoms): 342 s on 32 vCPUs (AMD EPYC).", "r²SCAN with spin–orbit coupling Fermi sheets at 295 K, for the sum over their triangles, in our DFT code (13 atoms): 1,084 s on 32 vCPUs (AMD EPYC)."]}